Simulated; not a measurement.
{"formula": "Sc4FeRu3", "space_group": "I4/mmm", "property": "orbital make-up of the electronic states", "method": {"name": "r²SCAN, with Löwdin's projections of the states", "program": "our DFT code", "known_error": "In our tests on 61 crystals, our DFT code and VASP agreed within 0.05 eV on a centre and 1 point on a share nine times in ten, but another choice of orbitals often changes a share by 10 to 60% of itself, and typically moves a centre by 0.1 eV, or by 0.3 for an early metal's d and 0.7 for a metal's p."}, "notes": ["Our DFT code projects the states on free atoms' orbitals, made orthogonal by Löwdin's method, and our own script averages over energy, so counts and shares are approximate.", "A shell's centre is the mean energy of the middle 80% of its filled states, over all its element's atoms, and its marks are the means around their 10% and 90% points. Its count includes its share of the bonds, so a formally empty shell has one too.", "Energies are from the Fermi level, and states are counted down to −12 eV, or −17 for Sc 3d. A shell may have gaps between its marks, so its centre is a mean and needn't be a level. Weight in a distant band can pull a mark far out, and the centre too.", "Densities of states are of both spins, and are converged to about 5%, except beside narrow peaks and in dips. Those at the Fermi level are averaged over about 0.1 eV, so beside a steep edge they take in its tail.", "The rest of the states lies in shells that aren't named, such as most elements' outer s, or in no orbital, as between the atoms. Most metals' empty p shells aren't projected on, so their neighbours' counts and shares take in part of that weight.", "The d shell of Sc is wide enough to take in part of the neighbours' states, so its weight in the filled states and at the Fermi level can be too high.", "The remaining notes are on the crystal's structure and ground state.", "r²SCAN puts the magnetic metals Cr, Fe and Co too low in energy beside many of their compounds, so one that has been made can seem unstable, most of all where that element is among its competing phases.", "r²SCAN can give a metal moments that are too large, or that the real one lacks, and can choose the wrong order."], "caution": "The crystal's structure or ground state is in some doubt; see the notes after the results.", "values": {"filled_shells": {"Sc 3d": {"electrons_per_atom": 1.8, "centre_eV": -1.85, "lower_mark_eV": -3.4, "upper_mark_eV": -0.4}, "Fe 3d": {"electrons_per_atom": 6.6, "centre_eV": -2.58, "lower_mark_eV": -3.7, "upper_mark_eV": -0.5}, "Ru 4d": {"electrons_per_atom": 7.6, "centre_eV": -1.81, "lower_mark_eV": -3.1, "upper_mark_eV": -0.8}}, "states_at_the_fermi_level_per_eV_per_atom": 0.49, "mean_states_per_eV_per_atom_in_ranges_from_the_fermi_level": {"−1.5 to 0 eV": 1.24, "−0.3 to 0 eV": 0.64, "0 to 0.3 eV": 0.44, "0 to 1.5 eV": 0.51}, "shares_at_the_fermi_level_percent": {"Sc 3d": 39, "Ru 4d": 22, "Fe 3d": 12, "the rest": 27}, "states_at_the_fermi_level_per_eV_per_atom_of_its_element": {"Sc 3d": 0.38, "Fe 3d": 0.47, "Ru 4d": 0.29}}, "structure": {"cell": {"a": 4.537, "c": 12.851}, "sites": [["Sc", "8g", 0, 0.5, 0.1284], ["Fe", "2a", 0, 0, 0], ["Ru", "2b", 0, 0, 0.5], ["Ru", "4e", 0, 0, 0.2473]], "relaxed_in": "r²SCAN", "starting_structure": "a calculated one from the Alexandria database"}, "ground_state": {"method": "r²SCAN", "program": "our DFT code", "energy_above_hull_meV_per_atom": 61, "magnetic_order": "antiferromagnetic"}, "notes_on_the_results": {"notes": ["Within 1.5 eV of the Fermi level the density of states, per eV and atom and averaged over about 0.1 eV, is highest (1.95) at the lower end of that range. Within 1.5 eV of the Fermi level it is lowest (0.22) at +1.45 eV.", "The remaining notes are on the crystal's structure and ground state.", "In its magnetic order, a distortion strains the crystal by up to 0.8% and shifts atoms by up to 0.02 Å, which is averaged out in the structure that is given."]}, "run_times": {"this_property": ["Our DFT code, r²SCAN single point with density of states, 2 runs (16 atoms, 1,800-point k-mesh for the density of states, spin-polarised): 4.5 min (256 k-points) and 6.9 min (1,183 k-points) on 16 vCPUs (AMD EPYC)."]}}